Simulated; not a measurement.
{"material": "amorphous Zn₆₆Hf₁₇Sn₁₇ oxide", "nominal_atomic_percent": {"Hf": 7.26, "O": 57.26, "Sn": 7.26, "Zn": 28.21}, "how_its_cells_were_made": "The learned potential PET-MAD-S 1.6 cooled 6 melts of about 99 atoms (starting temperature 2600 to 2900 K) at 56 to 170 K/ps, with its pressure corrected to DFT's, to 45% of their starting temperature, and then to 300 K in a few ps. VASP, in r²SCAN+rVV10 without spin, then relaxed each glass's atoms and volume at 0 K. Springs kept the hot anions from pairing. So fast a quench leaves more disorder than a real glass has, and the composition may really crystallise or unmix.", "cell": "Number 1 of 6. One cell's values scatter about the glass's.", "atoms_in_the_cell": {"Hf": 7, "O": 56, "Sn": 7, "Zn": 28}, "structure": {"method": "A learned potential's quench, last relaxed in r²SCAN+rVV10 by our DFT code.", "cubic_cell_side_angstrom": 10.54, "positions_angstrom": {"Hf": [[7.27, 9.12, 0.93], [0.37, 7.6, 6.28], [3.37, 4.08, 9.46], [6.55, 6.66, 3.48], [8.85, 10.39, 8.07], [0.84, 2.37, 8.32], [5.85, 1.48, 9.53]], "O": [[2.08, 5.72, 9.42], [4.41, 2.57, 0.12], [9.81, 1.92, 0.87], [7.2, 4.32, 10.09], [0.15, 7.74, 4.3], [2.66, 0.17, 0.01], [7.7, 10.24, 2.64], [7.97, 3.19, 6.06], [7.98, 0.41, 5.99], [9.58, 8.62, 7.35], [10.2, 1.2, 6.98], [6.86, 7.34, 10.32], [9.79, 4.91, 1.37], [0.29, 3.31, 5.25], [7.69, 1.51, 8.69], [5.2, 0.65, 7.78], [3.67, 7.8, 0.83], [5.05, 3.15, 8.32], [0.18, 9.77, 1.73], [0.23, 0.46, 9.18], [7.11, 9.11, 7.89], [1.15, 8.3, 9.68], [2.38, 1.04, 7.79], [4.39, 6.72, 3.6], [4.84, 7.44, 6.62], [6.8, 5.46, 1.83], [8.38, 2.22, 3.52], [1.67, 3.04, 10.05], [6.12, 5.16, 4.86], [10.46, 5.74, 6.89], [1.75, 2.28, 2.14], [4.61, 5.72, 8.98], [9.46, 6.67, 9.62], [7.3, 7.84, 4.87], [2.25, 6.62, 6.32], [2.51, 1.38, 5.11], [8.63, 9.6, 10.03], [8.57, 5.66, 3.88], [5.37, 9.82, 5.29], [7.53, 5.82, 7.59], [9.84, 3.68, 8.68], [1.6, 9.17, 6.79], [6.89, 2.08, 0.75], [1.45, 6.39, 2.16], [5.84, 10.2, 10.49], [6.03, 8.2, 2.24], [4.12, 4.96, 0.98], [4.64, 0.57, 2.53], [10.47, 0.4, 4.29], [2.38, 3.64, 7.57], [8.86, 7.52, 1.66], [2.83, 4.34, 4.31], [5.77, 3.15, 3.03], [2.92, 9.23, 3.97], [5.01, 2.11, 5.44], [3.76, 8.83, 8.59]], "Sn": [[5.82, 3.8, 1.17], [4.08, 0.46, 4.41], [5.28, 9.28, 7.26], [1.93, 9.86, 8.72], [8.23, 5.89, 0.42], [10.1, 6.37, 2.86], [9.35, 1.87, 5.25]], "Zn": [[10.14, 8.58, 0.22], [4.69, 3.86, 4.56], [8.93, 4.53, 7.04], [8.58, 2.67, 10.12], [3.33, 1.52, 1.38], [8.11, 7.53, 8.45], [4.11, 8.45, 2.6], [3.5, 7.5, 5.13], [7.4, 9.7, 4.61], [6.63, 1.38, 2.63], [6.21, 4.73, 8.38], [3.75, 2.15, 6.97], [3.34, 6.85, 7.99], [0.49, 3.43, 1.14], [1.17, 0.27, 5.91], [7.61, 3.94, 4.13], [3.11, 5.47, 2.72], [0.98, 9.39, 3.41], [1.63, 2.74, 3.96], [4.11, 9.43, 10.53], [6.61, 1.78, 6.52], [5.07, 6.64, 0.15], [0.25, 5.49, 8.88], [9.43, 0.76, 2.45], [1.96, 7.01, 0.36], [0.81, 0.7, 0.6], [6.53, 6.58, 6.19], [1.63, 4.7, 5.99]]}}, "density": {"method": "The volume that VASP's r²SCAN+rVV10 gave after the learned potential's quench.", "known_error": "It was 4% from the measured density (root mean square) in 45 oxide glasses and dense films.", "g_per_cm3": 6.82}, "thermal_conductivity": {"method": "Calculated by the harmonic theory of Allen and Feldman, in r²SCAN+rVV10 without spin, by our plane-wave PAW DFT code. That relaxed the cell's atoms again at its volume, to 0.003 eV/Å, and found its force constants by perturbation theory, at 500 eV and Γ. They were interpolated to 4×4×4 wavevectors, with the long-ranged forces of the Born charges. A mode's diffusivity sums its couplings to the others by the heat flux, and we gave that sum's delta function a Gaussian's standard deviation of 0.99 meV, which is four spacings of the lower half of the modes. The modes have Bose–Einstein statistics, and the structure is frozen at every temperature. Anharmonicity, the long free paths of sound waves, any electrons' heat and a film's interfaces are left out.", "known_error": "It usually reads low, and it failed its check on films. For about 55 bulk oxide glasses at room temperature, it gave a median 0.8 of the measured value, and 0.65 to 1.1 for eight in ten. About a quarter of those were measured as diffusivities, which we multiplied by our own heat capacities. For 19 oxide and nitride films the median was 0.8 too, but that range was 0.5 to 1.6, and it predicted the changes between one laboratory's films no better than assuming none. In–Zn and In–Ga–Zn oxides read 0.45 to 0.75, and no oxide of Hf or Zr could be checked. Other temperatures are nearly unchecked, and the cold values can be much lower still, as Si₃N₄'s was at 100 K.", "at_300_k_w_per_m_k": 0.825, "along_x_y_and_z_at_300_k_w_per_m_k": [0.844, 0.819, 0.811], "by_temperature_w_per_m_k": {"100 K": 0.46, "150 K": 0.606, "200 K": 0.707, "250 K": 0.777, "300 K": 0.825, "400 K": 0.883, "500 K": 0.914, "600 K": 0.932}}, "dielectric_response": {"method": "Perturbation theory in r²SCAN+rVV10 by our DFT code, on a shifted 2×2×2 mesh, with the ions' part from the harmonic modes at Γ. One soft mode can dominate that part in a cell.", "known_error": "These weren't themselves checked against measurements. In 356 oxide cells both constants were a median 2% above those of a method in VASP, whose static constant erred by about 25% against measured oxides. That one was 1.6 to 1.8 times too high for five of nine films with much La or Zr, and only 0.4 to 0.6 of the four highest measured constants, those of Nb₂O₅, SrTa₂O₆, LaLuO₃ and a bismuth borate.", "electronic_dielectric_constant": 4.27, "static_dielectric_constant": 15.4, "mean_born_charges_e": {"Hf": 4.97, "O": -2.19, "Sn": 3.87, "Zn": 2.18}}, "notes_on_the_results": {"remarks": ["1 of the 6 melts showed Bragg peaks at first, and ended amorphous only when cooled again, faster."]}, "run_times": ["r²SCAN+rVV10 relaxation, perturbation theory with a field and Allen–Feldman sums in our DFT code (98 atoms): 654 s on 16 vCPUs (AMD EPYC)."]}